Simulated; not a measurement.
{"material": "amorphous In₆₉Zn₂₁W₁₀ oxide", "family": "amorphous oxide semiconductors", "design": {"base": "In", "second": "Zn", "second_percent": 21, "third": "W", "third_percent": 10, "fourth": null, "fourth_percent": 0}, "nominal_atomic_percent": {"In": 27.11, "O": 60.71, "W": 3.93, "Zn": 8.25}, "method": "One cell of this glass, which learned potentials quenched from the melt and DFT then relaxed. One cell's values scatter about the glass's. Springs kept the hot anions from pairing. So fast a quench leaves more disorder than a real glass has, and the composition may really crystallise or unmix. VASP then calculated the cells in r²SCAN+rVV10 at one k-point, without spin. A cell counts as relaxed if no force is over 0.15 eV/Å. A learned potential proposes how the ions follow a strain or a field, and directions in which it slides are pinned. That can leave one cell's modulus a fifth too high. The moduli are Voigt's averages, an upper bound. Neighbours are counted within 1.32 times the cation's usual distance to its three nearest anions, and their means are over the cations. The mean bond length averages each kind of bond's median. The formation energy is from the elements' crystals and molecules, whose runs had their own cutoff and k-meshes, with no correction. The electrons' responses are plain r²SCAN's. The spectrum is of independent electrons on a finer mesh, with the empty bands raised by HSE06's shift. Tauc's line is fitted where α is 30,000 to 200,000 per cm, and no gap is given where it ends well below the cells' lowest transitions. The index is at 633 nm, from ε∞ in a finite field, with that spectrum's dispersion.", "check_against_measurements": {"summary": "Against measurements on dense films and bulk glasses of oxides and oxynitrides, this method's mean error, and its root-mean-square error in a change, were: density 1% low and 5% (45 cases); Young's modulus 18% low and 21% (29 cases); index 1% high and 3% (34 cases); dielectric constant κ 3% low and 37% (76 cases); Tauc gap 13% low and 23% (31 cases, and 1 with no value). Over amorphous materials of all sorts, they were 1% high and 2% for 50 bond lengths, and 1% high and 13% for 53 coordination numbers. No formation energy or thermal conductivity was compared.", "properties": {"density": {"bar": "met", "least_change_taken_as_resolved": "12%"}, "Young's modulus": {"bar": "missed, with an error in a change of 21% (23% among films), against a bar of 11% and 64% for predicting no change", "least_change_taken_as_resolved": "26%"}, "refractive index": {"bar": "missed, with an error in a change of 4.1% among films, against a bar of 3.5% and 19% for predicting no change", "least_change_taken_as_resolved": "7%"}, "dielectric constant κ": {"bar": "missed, with an error in a change of 37% (45% among films), against a bar of 15% and 90% for predicting no change", "least_change_taken_as_resolved": "57%"}, "mean bond length": {"bar": "missed, with an error in a change of 2.7% among films, against a bar of 2% and 22% for predicting no change", "least_change_taken_as_resolved": "4%"}, "mean coordination number": {"bar": "missed, with an error in a change of 13% (15% among films), against a bar of 10% and 69% for predicting no change", "least_change_taken_as_resolved": "17%"}}}, "atoms_in_the_cell": {"In": 26, "O": 59, "W": 4, "Zn": 8}, "density_g_per_cm3": 6.893, "youngs_modulus_gpa": 108.457, "mean_coordination": 5.421, "mean_bond_length_angstrom": 2.101, "formation_energy_ev_per_atom": -1.82, "bulk_modulus_gpa": 110.006, "shear_modulus_gpa": 40.6, "failures": [], "structure_from_the_learned_potential": {"cubic_cell_side_angstrom": 10.814, "positions_angstrom": {"In": [[9.005, 0.916, 2.324], [0.975, 7.595, 9.437], [5.152, 5.196, 7.449], [7.753, 6.82, 5.097], [2.918, 2.387, 3.331], [2.335, 5.004, 5.33], [6.52, 10.66, 10.353], [6.9, 5.644, 10.585], [5.066, 10.164, 7.559], [5.123, 4.763, 3.065], [7.761, 3.227, 4.748], [10.672, 3.272, 5.57], [0.131, 9.154, 4.068], [10.274, 5.822, 3.354], [9.374, 8.698, 0.794], [3.772, 10.285, 4.597], [2.831, 10.734, 1.361], [4.655, 2.317, 6.094], [4.123, 7.598, 10.068], [7.854, 8.263, 8.406], [9.298, 5.172, 8.275], [2.442, 4.658, 0.822], [4.088, 1.986, 9.42], [1.85, 4.651, 8.509], [7.545, 2.403, 7.83], [5.833, 1.436, 2.109]], "O": [[9.603, 7.545, 4.302], [6.058, 1.108, 8.675], [7.648, 3.883, 9.309], [1.303, 3.44, 4.008], [6.054, 6.675, 6.36], [4.555, 0.768, 0.245], [1.692, 1.623, 1.704], [2.439, 6.043, 10.083], [3.082, 6.848, 4.376], [6.277, 9.792, 1.596], [8.272, 9.552, 10.123], [10.109, 9.999, 2.229], [0.391, 6.208, 7.992], [2.93, 1.321, 5.219], [1.017, 7.383, 2.756], [5.5, 0.378, 5.617], [0.258, 0.682, 6.937], [7.421, 1.388, 0.792], [8.04, 7.713, 2.068], [6.021, 6.521, 3.55], [9.58, 2.38, 3.87], [2.139, 9.613, 3.317], [8.963, 1.039, 8.75], [4.14, 3.412, 7.884], [7.88, 1.365, 5.979], [2.395, 3.162, 10.069], [3.104, 5.925, 7.071], [4.013, 3.913, 4.686], [4.061, 8.938, 6.156], [10.69, 7.268, 0.291], [9.088, 3.622, 6.83], [8.493, 5.073, 4.215], [8.278, 4.829, 1.047], [9.264, 10.161, 5.022], [7.297, 0.525, 3.531], [3.944, 3.575, 1.826], [6.371, 3.12, 3.201], [1.515, 3.36, 6.861], [4.132, 0.689, 2.913], [0.307, 5.429, 5.265], [9.936, 2.228, 0.957], [0.762, 0.535, 9.763], [1.013, 8.535, 5.875], [10.295, 9.097, 8.462], [5.68, 8.975, 9.205], [3.452, 0.685, 7.921], [5.687, 7.233, 0.934], [6.348, 3.555, 6.38], [3.012, 8.674, 0.956], [3.449, 6.238, 1.871], [6.874, 8.831, 4.291], [2.689, 8.489, 8.777], [0.478, 4.793, 1.763], [7.236, 9.633, 6.89], [8.399, 6.659, 9.605], [5.262, 5.921, 9.406], [4.491, 8.61, 3.227], [8.75, 6.923, 6.967], [10.685, 4.159, 9.685]], "W": [[2.775, 7.7, 2.706], [7.551, 10.51, 5.23], [10.43, 0.083, 8.485], [6.337, 8.183, 2.383]], "Zn": [[2.031, 1.466, 6.938], [8.365, 3.058, 0.155], [0.642, 2.383, 10.569], [10.596, 7.124, 6.259], [0.16, 2.947, 2.467], [2.536, 7.939, 6.884], [4.855, 7.458, 5.114], [10.038, 5.39, 0.31]]}}, "structure_relaxed_by_dft": {"cubic_cell_side_angstrom": 10.771, "positions_angstrom": {"In": [[8.903, 0.79, 2.191], [1.108, 7.552, 9.448], [5.18, 5.165, 7.386], [7.772, 6.694, 5.019], [2.858, 2.353, 3.348], [2.317, 5.02, 5.292], [6.617, 10.722, 10.246], [6.982, 5.756, 10.609], [5.021, 10.19, 7.503], [5.072, 4.756, 3.052], [7.739, 3.156, 4.703], [10.646, 3.225, 5.548], [0.078, 9.099, 3.964], [10.309, 5.763, 3.358], [9.266, 8.473, 0.498], [3.726, 10.239, 4.544], [2.757, 10.677, 1.308], [4.457, 2.299, 6.181], [4.191, 7.602, 10.058], [7.192, 7.793, 8.095], [9.384, 5.118, 8.214], [2.456, 4.581, 0.822], [4.036, 1.967, 9.421], [1.959, 4.576, 8.441], [7.527, 2.473, 7.799], [5.706, 1.552, 2.059]], "O": [[9.558, 7.479, 4.306], [6.006, 1.183, 8.606], [7.633, 4.115, 9.18], [1.281, 3.495, 3.978], [6.127, 6.76, 6.404], [4.501, 0.697, 0.215], [1.645, 1.608, 1.744], [2.636, 5.951, 10.013], [3.11, 6.853, 4.372], [6.386, 9.698, 1.452], [8.632, 10.089, 10.162], [9.947, 9.792, 2.119], [0.495, 6.17, 7.984], [2.76, 1.242, 5.196], [1.02, 7.304, 2.791], [5.427, 0.436, 5.565], [0.036, 0.552, 7.29], [7.286, 1.512, 0.765], [8.018, 7.569, 1.995], [6.002, 6.476, 3.611], [9.556, 2.238, 3.887], [2.102, 9.557, 3.248], [8.949, 1.455, 8.974], [4.091, 3.505, 7.996], [7.838, 1.349, 5.99], [2.356, 3.096, 10.057], [3.175, 5.91, 6.993], [3.959, 3.856, 4.666], [4.07, 8.91, 6.111], [0.001, 7.125, 0.327], [9.027, 3.636, 6.729], [8.509, 4.976, 4.118], [8.329, 4.779, 0.999], [9.186, 10.106, 4.947], [7.205, 0.546, 3.486], [3.998, 3.471, 1.789], [6.351, 3.157, 3.187], [1.531, 3.244, 6.841], [4.081, 0.672, 2.872], [0.298, 5.423, 5.315], [9.845, 2.198, 0.974], [0.726, 0.451, 10.013], [1.003, 8.539, 5.81], [10.423, 9.001, 8.732], [5.713, 9.065, 9.178], [3.446, 0.81, 7.777], [5.622, 7.107, 0.958], [6.241, 3.527, 6.344], [2.954, 8.586, 0.9], [3.414, 6.127, 1.92], [6.836, 8.79, 4.179], [2.81, 8.452, 8.713], [0.534, 4.698, 1.766], [7.117, 9.539, 6.784], [8.273, 7.147, 9.77], [5.603, 6.274, 9.111], [4.473, 8.591, 3.121], [8.709, 6.75, 6.984], [10.67, 4.11, 9.624]], "W": [[2.776, 7.658, 2.678], [7.489, 10.506, 5.187], [10.164, 0.031, 8.906], [6.369, 8.165, 2.374]], "Zn": [[1.767, 1.213, 6.901], [8.365, 3.033, 0.012], [0.601, 2.373, 10.563], [10.548, 7.156, 6.298], [0.097, 2.865, 2.491], [2.521, 7.92, 6.823], [4.886, 7.46, 5.084], [10.096, 5.3, 0.327]]}}, "run_times": ["melt and quench on the learned potential PET-MAD-S 1.6 (with VASP's single points, to correct its pressure), 6 runs (97 to 104 atoms): 4,077 to 8,939 s each on 16 vCPUs (AMD EPYC).", "r²SCAN+rVV10 relaxation in VASP, 6 runs (97 to 104 atoms): 1,062 to 5,082 s each on 16 vCPUs (AMD EPYC, Intel Xeon).", "r²SCAN response to a field in VASP, 4 runs (97 to 104 atoms): 3,211 to 5,361 s each on 16 vCPUs (AMD EPYC).", "r²SCAN+rVV10 force constants in VASP, 4 runs (97 to 104 atoms): 1,833 to 2,233 s each on 16 vCPUs (AMD EPYC, Intel Xeon).", "r²SCAN+rVV10 elastic constants in VASP, 6 runs (97 to 104 atoms): 3,371 to 6,059 s each on 16 vCPUs (AMD EPYC, Intel Xeon).", "HSE06 levels in VASP, 4 runs (97 to 104 atoms): 312 to 506 s each on 16 vCPUs (AMD EPYC, Intel Xeon).", "r²SCAN optical spectrum in VASP, 4 runs (97 to 104 atoms): 1,907 to 2,428 s each on 16 vCPUs (AMD EPYC, Intel Xeon)."]}